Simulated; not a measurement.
{"formula": "Li6CuB4O10", "space_group": "P-1", "property": "magnetic ground state among collinear orders", "method": {"name": "r²SCAN", "program": "dft", "known_error": "On insulators without a U in our tests, it told rightly whether a magnet has a net moment or is an antiferromagnet in 124 of 135, missed measured ordered moments by 0.4 μB on average, and gave an order to 9 of 22 that really have none. Its competing phases and elements may have used any of our builds. Put on one zero, their energies agreed within 0.13 meV per atom in nine of ten, but about one magnetic run in fifty ended in another state."}, "notes": ["The moments are spins alone, and a site's is that within a sphere whose radius is about 0.4 of its atom's shortest bond.", "A label such as Cu1 counts that element's sites, in the structure's order."], "caution": "Some of these results are doubtful; see the notes after them.", "structure": {"cell": {"a": 4.818, "b": 9.211, "c": 13.871, "alpha": 104.11, "beta": 96.32, "gamma": 94.51}, "sites": [["Li", "2i", 0.0462, 0.8043, 0.815], ["Li", "2i", 0.0648, 0.3784, 0.0323], ["Li", "2i", 0.0889, 0.0807, 0.8111], ["Li", "2i", 0.2116, 0.9398, 0.6318], ["Li", "2i", 0.3298, 0.1412, 0.4877], ["Li", "2i", 0.3685, 0.4326, 0.9135], ["Li", "2i", 0.3815, 0.1727, 0.3119], ["Li", "2i", 0.4419, 0.5715, 0.6041], ["Li", "2i", 0.4921, 0.4044, 0.197], ["Cu", "1a", 0, 0, 0], ["Cu", "2i", 0.2993, 0.3165, 0.6697], ["B", "2i", 0.0807, 0.4514, 0.3322], ["B", "2i", 0.1749, 0.6851, 0.4804], ["B", "2i", 0.2019, 0.6583, 0.1833], ["B", "2i", 0.2755, 0.894, 0.3313], ["B", "2i", 0.4129, 0.7744, 0.995], ["B", "2i", 0.4602, 0.9989, 0.1477], ["O", "2i", 0.0278, 0.5881, 0.0999], ["O", "2i", 0.057, 0.2541, 0.5463], ["O", "2i", 0.1159, 0.7848, 0.249], ["O", "2i", 0.1616, 0.8062, 0.9531], ["O", "2i", 0.1626, 0.0246, 0.3574], ["O", "2i", 0.1876, 0.5255, 0.6963], ["O", "2i", 0.1903, 0.0324, 0.1335], ["O", "2i", 0.22, 0.3415, 0.2812], ["O", "2i", 0.2387, 0.5442, 0.422], ["O", "2i", 0.3515, 0.9255, 0.773], ["O", "2i", 0.3613, 0.7505, 0.563], ["O", "2i", 0.4395, 0.1232, 0.9178], ["O", "2i", 0.4601, 0.615, 0.206], ["O", "2i", 0.4683, 0.1284, 0.6256], ["O", "2i", 0.4713, 0.3535, 0.0423]], "relaxed_in": "r²SCAN", "starting_structure": "a calculated one from the Materials Project"}, "values": {"magnetic_order": "ferromagnetic", "kind_of_order_is_decided_in_this_method": false, "net_moment_μB_per_formula_unit": 1.0, "magnetisation_T": 0.059, "site_moments_μB": {"Cu1": 0.68, "Cu2": 0.68, "O2": 0.06, "O4": 0.06, "O6": 0.05, "O7": 0.05, "O13": 0.05, "O14": 0.06}, "list_of_orders": [{"order": "spins opposed in none of the Cu1–Cu1 pairs at 4.82 Å, all of the Cu1–Cu2 pairs at 6.23 Å and all of the Cu2–Cu2 pairs at 6.79 Å", "energy_meV_per_magnetic_atom": -0.1}, {"order": "spins opposed in none of the Cu1–Cu1 pairs at 4.82 Å, all of the Cu1–Cu2 pairs at 6.23 Å and none of the Cu2–Cu2 pairs at 6.79 Å", "energy_meV_per_magnetic_atom": -0.1}, {"order": "spins opposed in all of the Cu1–Cu1 pairs at 4.82 Å, all of the Cu1–Cu2 pairs at 6.23 Å and all of the Cu2–Cu2 pairs at 6.79 Å", "energy_meV_per_magnetic_atom": -0.1}, {"order": "parallel spins", "energy_meV_per_magnetic_atom": 0}]}, "ground_state": {"method": "r²SCAN", "program": "dft", "energy_above_hull_meV_per_atom": 13}, "notes_on_the_results": {"notes": ["By their coarse meshes of k-points, the list's energies can be several meV off.", "The lowest orders that were compared lie within 1 meV per magnetic atom of each other, so in this method the crystal would order only below about 10 K, if at all, unless other pairs of spins couple more strongly.", "The magnetic order is undecided, since the lowest states are too close to rank with confidence. One of them has opposed spins and no net moment, and the values are for another.", "No state is clearly lower than this one, of those found from 18 collinear starts. The list's distances and energies, per Cu, are from rougher runs with fewer k-points, on the structure relaxed from parallel spins. With the full k-points, and relaxed only where that promised a gain, the best other state lies 0.1 meV per Cu lower. That is so slight that parallel spins are shown by convention. The list leaves out further states, from −0.1 up.", "Without a U, the gap in r²SCAN of a compound with moments on an open d shell can be several times too narrow."]}}